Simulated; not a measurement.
{"formula": "SrAlIrO6", "space_group": "P312", "property": "phonon spectrum", "method": {"name": "harmonic phonons by finite displacements in r²SCAN", "program": "Our DFT code for the forces and phonopy 4.13 for the interpolation, with our own scripts for the force constants and sums", "known_error": "In our tests of r²SCAN, 11 of 136 crystals with a measured structure had an imaginary mode, and in 7 crystals whose lowest mode was at 20i to 73i cm⁻¹, VASP's lay within 9 cm⁻¹ of it."}, "notes": ["The force constants are from frozen waves at 6 distinct wavevectors, on a superlattice that is at least 10 Å across.", "Its magnetic state has less symmetry than its space group, as has any distortion that comes with it, which can split modes, and where it makes two kinds of one named point, the softer is listed.", "The electrons are smeared by 0.15 eV, which weakens any anomaly that comes from the Fermi surface.", "The zone's boundary is listed only where a wave doubles the cell.", "The k-points can move a metal's low modes far: in our tests a denser mesh raised one by half in one metal, and made a large imaginary one real in another.", "The spectrum is that of this magnetic state, and weak moments that the real metal lacks could hide an instability.", "The dispersion's lines are in the reciprocal axes of the conventional cell, and run from Γ up to the wave that doubles the primitive cell. A point with * is interpolated, which is least sure for the lowest branches, and can make a real mode imaginary. The moments make some equivalent directions unlike. Each line is only one of those, and its indices don't say which.", "A negative frequency is an imaginary one.", "The values leave out spin–orbit coupling.", "The remaining notes are on the crystal's structure and ground state.", "Without a U, r²SCAN can turn an insulating oxide or halide with moments into a metal.", "The magnetic orders were compared without spin–orbit coupling, which is strong on Ir, and can change which is lowest.", "r²SCAN can give a metal moments that are too large, or that the real one lacks, and can choose the wrong order."], "caution": "Some of these results are doubtful; see the notes after them.", "structure": {"cell": {"a": 5.034, "c": 5.405}, "sites": [["Sr", "1a", 0, 0, 0], ["Al", "1d", "1/3", "2/3", 0.5], ["Ir", "1f", "2/3", "1/3", 0.5], ["O", "6l", 0.0004, 0.3786, 0.6941]], "relaxed_in": "r²SCAN", "starting_structure": "a calculated one from the Alexandria database"}, "values": {"has_imaginary_modes": true, "most_imaginary_frequency_cm-1": -91, "most_imaginary_at": "Γ", "highest_frequency_cm-1": 754, "optical_frequencies_at_gamma_cm-1": [-91, 119, 125, 144, 197, 201, 221, 264, 270, 286, 370, 370, 441, 441, 483, 515, 537, 544, 550, 613, 675, 680, 685, 754], "frequencies_at_zone_boundary_cm-1": {"A": [-70, 62, 62, 91, 103, 124, 146, 185, 205, 226, 261, 277, 278, 377, 377, 442, 442, 505, 527, 540, 549, 552, 600, 670, 673, 709, 743], "M": [-51, 60, 82, 96, 130, 140, 161, 178, 207, 228, 247, 286, 306, 346, 387, 454, 468, 511, 547, 549, 564, 592, 615, 630, 680, 682, 731], "L": [36, 71, 77, 104, 110, 157, 168, 172, 192, 231, 243, 288, 290, 346, 397, 448, 471, 511, 537, 552, 556, 614, 624, 648, 661, 698, 704]}, "dispersion_cm-1": {"(ζ, 0, 0)": {"ζ = 0": [-91, 0, 0, 0, 119, 125, 144, 197, 201, 221, 264, 270, 286, 370, 370, 441, 441, 483, 515, 537, 544, 550, 613, 675, 680, 685, 754], "ζ = 1/4*": [31, 62, 88, 101, 125, 133, 165, 183, 213, 237, 261, 273, 297, 356, 378, 442, 454, 505, 527, 532, 555, 561, 617, 660, 679, 685, 745], "ζ = 1/2": [49, 79, 96, 105, 141, 164, 170, 187, 221, 241, 260, 289, 310, 342, 386, 444, 467, 519, 532, 541, 576, 588, 615, 641, 682, 684, 729]}, "(ζ, ζ, 0)": {"ζ = 0": [-91, 0, 0, 0, 119, 125, 144, 197, 201, 221, 264, 270, 286, 370, 370, 441, 441, 483, 515, 537, 544, 550, 613, 675, 680, 685, 754], "ζ = 1/3*": [69, 85, 96, 111, 131, 144, 165, 202, 214, 242, 249, 262, 329, 354, 367, 461, 464, 511, 534, 560, 578, 610, 613, 617, 668, 708, 717], "ζ = 1/2": [49, 79, 96, 105, 141, 164, 170, 187, 221, 241, 260, 289, 310, 342, 386, 444, 467, 519, 532, 541, 576, 588, 615, 641, 682, 684, 729]}, "(0, 0, ζ)": {"ζ = 0": [-91, 0, 0, 0, 119, 125, 144, 197, 201, 221, 264, 270, 286, 370, 370, 441, 441, 483, 515, 537, 544, 550, 613, 675, 680, 685, 754], "ζ = 1/4*": [-80, 40, 43, 64, 114, 123, 146, 191, 208, 218, 263, 272, 283, 373, 374, 441, 442, 493, 521, 539, 545, 551, 606, 675, 677, 694, 750], "ζ = 1/2": [-70, 62, 62, 91, 103, 124, 146, 185, 205, 226, 261, 277, 278, 377, 377, 442, 442, 505, 527, 540, 549, 552, 600, 670, 673, 709, 743]}}, "density_of_states": {"bin_width_cm-1": 40, "percent_of_modes": [1, 6, 8, 7, 7, 5, 8, 4, 3, 4, 0, 7, 3, 10, 4, 5, 7, 5, 2], "percent_imaginary": 0.7}, "mean_frequency_cm-1": null, "zero_point_energy_meV_per_atom": null, "vibrational_entropy_J_per_K_mol_atoms": null, "isochoric_heat_capacity_J_per_K_mol_atoms": null}, "ground_state": {"method": "r²SCAN", "program": "our DFT code", "energy_above_hull_meV_per_atom": 65, "magnetic_order": "antiferromagnetic"}, "notes_on_the_results": {"notes": ["The imaginary modes weren't calculated again with more k-points, although too few can make one where the bands are steep.", "There are imaginary modes at 3 of the 6 wavevectors that were calculated. The lowest calculated mode is 91i cm⁻¹ at Γ. It has 81% of its kinetic energy on O and 12% on Ir, and moves the atoms mostly perpendicular to c. O moves furthest. So in r²SCAN the crystal would distort at 0 K, but that functional can invent such a mode in a magnetic metal. In our test it gave a stable ferromagnet (hcp Co) a mode of about 250i cm⁻¹ in two codes, where PBEsol has a real one at 266 cm⁻¹.", "The sums over the modes don't count as values, since they need every mode to be real. With every imaginary mode, which is 0.7% of all, taken as a real one of the same size, the sums over the zone give a mean frequency of 368 cm⁻¹, a zero-point energy of 68.4 meV per atom, and at 298 K an entropy of 20.4 and a heat capacity of 18.7 J/(K·mol of atoms). The lowest gap in the spectrum runs from 330 to 341 cm⁻¹.", "It's calculated as a metal, without LO–TO splitting, so if the real crystal has a gap, the top of each band of modes may be too low.", "The forces are those of its calculated antiferromagnetic order at 0 K.", "The remaining notes are on the crystal's structure and ground state.", "In its magnetic order, a distortion strains the crystal by up to 0.7% and shifts atoms by up to 0.02 Å, which is averaged out in the structure that is given."]}, "run_times": {"this_property": ["Our DFT code, r²SCAN single point, 128 runs (spin-polarised): from 23 s (18 atoms, 240 k-points) to 3.0 min (36 atoms, 120 k-points) on 16 vCPUs, summing to 1.7 h.", "phonopy, phonon spectrum and thermal properties from given force constants (9 atoms): 2 s on 4 vCPUs (AMD EPYC).", "phonopy, phonon density of states from given force constants (9 atoms): 1 s on 4 vCPUs (AMD EPYC).", "phonopy, phonon dispersion from given force constants (9 atoms): 2 s on 4 vCPUs (AMD EPYC).", "Together these used 28 vCPU-hours."]}}